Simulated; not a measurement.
{"series": "N on Te in 2H-MoTe₂", "what_changes": "the dopant's concentration, and with it the shape of its ordered array", "about": "These values are gathered from the members' own records, and the series may have further members that aren't given here. A pair of members is compared in the methods that have both. The methods disagree on it if two put it in opposite orders, each by more than any stated margin, and it's otherwise too close to tell if one is within that margin. Signs are counted likewise. A percentage is null where the mean size is within the margin. Agreement between methods doesn't show that they're right.", "quantities": [{"quantity": "free electrons for each dopant, with holes negative", "methods_and_checks": ["Plane-wave PAW calculations in VASP 6.6.1 (our patched build) of ordered supercells with the undoped lattice, on r²SCAN's structures (with rVV10 in a layered host), with no spin–orbit coupling. Our own script unfolds their bands onto the host's."], "members": [{"member": "1% of the Te sites (2.6×10²⁰ cm⁻³)", "note": "In r²SCAN, TASK and LAK it has a moment. In r²SCAN and TASK its carriers are neither clearly free nor clearly bound. In r²SCAN, TASK and LAK a band edge isn't well defined.", "LAK": 0.0}, {"member": "1.56% of the Te sites (4.1×10²⁰ cm⁻³)", "note": "In r²SCAN, TASK and LAK it has a moment. In r²SCAN and TASK its carriers are neither clearly free nor clearly bound. In r²SCAN, TASK and LAK a band edge isn't well defined.", "LAK": 0.0}, {"member": "2.08% of the Te sites (5.4×10²⁰ cm⁻³)", "note": "In r²SCAN, TASK and LAK it has a moment. In r²SCAN, TASK and LAK its carriers are neither clearly free nor clearly bound. In r²SCAN, TASK and LAK a band edge isn't well defined."}, {"member": "6.25% of the Te sites (1.6×10²¹ cm⁻³)", "HSE06": 0.0, "r²SCAN": 0.0, "TASK": 0.0, "LAK": 0.0}]}, {"quantity": "the gap between the cell's own filled and empty bands, at the undoped lattice, in eV", "methods_and_checks": ["Plane-wave PAW calculations in VASP 6.6.1 (our patched build) of ordered supercells with the undoped lattice, on r²SCAN's structures (with rVV10 in a layered host), with no spin–orbit coupling. Our own script unfolds their bands onto the host's. It's over the k-points that were run, and counts the dopant's own bands. It's negative where they overlap, and isn't given where the carriers are clearly free or a band is partly filled."], "members": [{"member": "1% of the Te sites (2.6×10²⁰ cm⁻³)", "note": "In r²SCAN, TASK and LAK it has a moment. In r²SCAN and TASK its carriers are neither clearly free nor clearly bound. In r²SCAN, TASK and LAK a band edge isn't well defined.", "r²SCAN": 0.153, "TASK": 0.184, "LAK": 0.238}, {"member": "1.56% of the Te sites (4.1×10²⁰ cm⁻³)", "note": "In r²SCAN, TASK and LAK it has a moment. In r²SCAN and TASK its carriers are neither clearly free nor clearly bound. In r²SCAN, TASK and LAK a band edge isn't well defined.", "r²SCAN": 0.126, "TASK": 0.16, "LAK": 0.218}, {"member": "2.08% of the Te sites (5.4×10²⁰ cm⁻³)", "note": "In r²SCAN, TASK and LAK it has a moment. In r²SCAN, TASK and LAK its carriers are neither clearly free nor clearly bound. In r²SCAN, TASK and LAK a band edge isn't well defined.", "LAK": 0.112}], "agreement": {"margin": 0.01, "all methods": {"on_each_member's_sign": {"agree": 2, "disagree": 0}, "on_each_pair's_order": {"agree": 1, "disagree": 0}}, "r²SCAN against LAK": {"on_each_member's_sign": {"agree": 2, "disagree": 0}, "on_each_pair's_order": {"agree": 1, "disagree": 0}, "mean_difference": -0.0885, "mean_absolute_difference_as_percent_of_the_mean_size": 38.8, "mean_absolute_difference_in_changes_between_members_as_percent_of_their_mean_size": 35.0}, "TASK against LAK": {"on_each_member's_sign": {"agree": 2, "disagree": 0}, "on_each_pair's_order": {"agree": 1, "disagree": 0}, "mean_difference": -0.056, "mean_absolute_difference_as_percent_of_the_mean_size": 24.6, "mean_absolute_difference_in_changes_between_members_as_percent_of_their_mean_size": 20.0}}}, {"quantity": "the lattice's mean linear strain over the dopants' density, in Å³", "methods_and_checks": ["r²SCAN+rVV10 in VASP 6.6.1 (our patched build): the stress of an ordered supercell, relaxed at the undoped lattice, over the host's stiffness. Against measured lattices, for 17 dopants in Si, Ge, diamond, GaAs, GaSb and two oxides, the median error in the strain over the dopants' density was 0.25 Å³, or 9%, with every sign right, which passed our check. In those oxides, Nb's in SrTiO₃ was 1% too large, and Sn's in In₂O₃ 37% too small. It has no layered host."], "members": [{"member": "1% of the Te sites (2.6×10²⁰ cm⁻³)", "note": "In r²SCAN, TASK and LAK it has a moment. In r²SCAN and TASK its carriers are neither clearly free nor clearly bound. In r²SCAN, TASK and LAK a band edge isn't well defined.", "r²SCAN+rVV10": -3.89}, {"member": "1.56% of the Te sites (4.1×10²⁰ cm⁻³)", "note": "In r²SCAN, TASK and LAK it has a moment. In r²SCAN and TASK its carriers are neither clearly free nor clearly bound. In r²SCAN, TASK and LAK a band edge isn't well defined.", "r²SCAN+rVV10": -4.06}, {"member": "2.08% of the Te sites (5.4×10²⁰ cm⁻³)", "note": "In r²SCAN, TASK and LAK it has a moment. In r²SCAN, TASK and LAK its carriers are neither clearly free nor clearly bound. In r²SCAN, TASK and LAK a band edge isn't well defined.", "r²SCAN+rVV10": -4.23}, {"member": "6.25% of the Te sites (1.6×10²¹ cm⁻³)", "r²SCAN+rVV10": -4.01}]}, {"quantity": "the strain across c over the dopants' density, in Å³", "methods_and_checks": ["r²SCAN+rVV10 in VASP 6.6.1 (our patched build): the stress of an ordered supercell, relaxed at the undoped lattice, over the host's stiffness. Against measured lattices, for 17 dopants in Si, Ge, diamond, GaAs, GaSb and two oxides, the median error in the strain over the dopants' density was 0.25 Å³, or 9%, with every sign right, which passed our check. In those oxides, Nb's in SrTiO₃ was 1% too large, and Sn's in In₂O₃ 37% too small. It has no layered host."], "members": [{"member": "1% of the Te sites (2.6×10²⁰ cm⁻³)", "note": "In r²SCAN, TASK and LAK it has a moment. In r²SCAN and TASK its carriers are neither clearly free nor clearly bound. In r²SCAN, TASK and LAK a band edge isn't well defined.", "r²SCAN+rVV10": -6.65}, {"member": "1.56% of the Te sites (4.1×10²⁰ cm⁻³)", "note": "In r²SCAN, TASK and LAK it has a moment. In r²SCAN and TASK its carriers are neither clearly free nor clearly bound. In r²SCAN, TASK and LAK a band edge isn't well defined.", "r²SCAN+rVV10": -6.59}, {"member": "2.08% of the Te sites (5.4×10²⁰ cm⁻³)", "note": "In r²SCAN, TASK and LAK it has a moment. In r²SCAN, TASK and LAK its carriers are neither clearly free nor clearly bound. In r²SCAN, TASK and LAK a band edge isn't well defined.", "r²SCAN+rVV10": -6.34}, {"member": "6.25% of the Te sites (1.6×10²¹ cm⁻³)", "r²SCAN+rVV10": -6.72}]}, {"quantity": "the strain along c over the dopants' density, in Å³", "methods_and_checks": ["r²SCAN+rVV10 in VASP 6.6.1 (our patched build): the stress of an ordered supercell, relaxed at the undoped lattice, over the host's stiffness. Against measured lattices, for 17 dopants in Si, Ge, diamond, GaAs, GaSb and two oxides, the median error in the strain over the dopants' density was 0.25 Å³, or 9%, with every sign right, which passed our check. In those oxides, Nb's in SrTiO₃ was 1% too large, and Sn's in In₂O₃ 37% too small. It has no layered host."], "members": [{"member": "1% of the Te sites (2.6×10²⁰ cm⁻³)", "note": "In r²SCAN, TASK and LAK it has a moment. In r²SCAN and TASK its carriers are neither clearly free nor clearly bound. In r²SCAN, TASK and LAK a band edge isn't well defined.", "r²SCAN+rVV10": 1.62}, {"member": "1.56% of the Te sites (4.1×10²⁰ cm⁻³)", "note": "In r²SCAN, TASK and LAK it has a moment. In r²SCAN and TASK its carriers are neither clearly free nor clearly bound. In r²SCAN, TASK and LAK a band edge isn't well defined.", "r²SCAN+rVV10": 1.02}, {"member": "2.08% of the Te sites (5.4×10²⁰ cm⁻³)", "note": "In r²SCAN, TASK and LAK it has a moment. In r²SCAN, TASK and LAK its carriers are neither clearly free nor clearly bound. In r²SCAN, TASK and LAK a band edge isn't well defined.", "r²SCAN+rVV10": 0.0}, {"member": "6.25% of the Te sites (1.6×10²¹ cm⁻³)", "r²SCAN+rVV10": 1.41}]}]}